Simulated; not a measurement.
{"formula": "Hf2AsPS2", "space_group": "Imm2", "property": "Bader charges", "method": {"name": "r²SCAN, with Bader's analysis of the density", "program": "our DFT code", "known_error": "In our tests on over 100 crystals, our DFT code's and VASP's mean charges of an element differed by 0.01 e in the median, and by about 0.3 e at most, in perchlorates, where our DFT code's match a calculation with all the electrons."}, "notes": ["A Bader charge is not an oxidation state: in a salt it's usually smaller, and in an alloy it also counts how the atoms share the space.", "Our own script averages the atoms' charges, and gives any maximum of the density on a bond between two like atoms of a non-metal or metalloid to those atoms.", "Electrons between the atoms, as in an electride, count as an atom's unless the density has a maximum there.", "The values leave out spin–orbit coupling."], "values": {"mean_charges_e": {"Hf": 2.02, "As": -0.75, "P": -0.99, "S": -1.14}, "mean_basin_volumes_Å3": {"Hf": 12.4, "As": 21.6, "P": 20.9, "S": 21.1}}, "structure": {"cell": {"a": 3.576, "b": 12.307, "c": 4.982}, "sites": [["Hf", "4d", 0, 0.3643, 0], ["As", "2a", 0, 0, 0.2187], ["P", "2a", 0, 0, 0.7529], ["S", "4d", 0, 0.2867, 0.5005]], "relaxed_in": "r²SCAN", "starting_structure": "a calculated one from the Open Quantum Materials Database"}, "ground_state": {"method": "r²SCAN", "program": "our DFT code", "energy_above_hull_meV_per_atom": 1, "magnetic_order": "none"}, "run_times": {"this_property": ["Our DFT code, r²SCAN single point with Bader charges (6 atoms, 800 k-points): 41 s on 4 vCPUs (AMD EPYC)."]}}